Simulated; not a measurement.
{"formula": "La2CuIrO6", "space_group": "P2_1/c", "property": "relaxed structure and formation energy", "method": {"name": "r²SCAN", "program": "Our DFT code, and our DFT code for spin–orbit coupling, in r²SCAN's locally collinear form", "known_error": "On oxides and halides in our tests, it missed measured formation enthalpies by 0.07 eV per atom and volumes by 1% on average. Its competing phases and elements may have used any of our builds. Put on one zero, their energies agreed within 0.13 meV per atom in nine of ten, but about one magnetic run in fifty ended in another state."}, "notes": ["A learned potential took the relaxation's first steps, and DFT finished it. No distortion of lower symmetry was looked for, except any that an order of spins or orbitals brings, so the crystal may be unstable against one.", "The values with spin–orbit coupling rest on a further run, with no atom moved and the spins started along c. All the others leave it out. In our tests on six compounds, our DFT code and VASP differed by 0.01 eV per atom on average in the coupling's effect on the formation energy.", "The hull is built from a list of measured and predicted phases of these elements, in the same method. Most of those were relaxed by a learned potential and then loosely by DFT, which in a few left the potential's cell as it was.", "In our tests the cohesive energies of 22 transition metals missed by 0.4 eV per atom on average, and a compound carries its elements' errors in proportion.", "A label such as O1 counts that element's sites, in the structure's order.", "The formation energy is relative to double hcp La, fcc Cu, fcc Ir and O₂ molecules.", "The relaxed crystal is itself among the listed phases, one from the Materials Project.", "r²SCAN binds monovalent Cu in oxides too weakly against divalent Cu and the metal, by about 0.1 eV for each Cu atom in our test against measurement. So it makes Cu₂O unstable against CuO and Cu, though the real one is stable.", "Its two gaps alone don't show whether spin–orbit coupling has inverted the bands.", "Without a U, r²SCAN can turn an insulating oxide or halide with moments into a metal.", "The magnetic orders were compared without spin–orbit coupling, which is strong on Ir, and can change which is lowest.", "r²SCAN can give a metal moments that are too large, or that the real one lacks, and can choose the wrong order."], "caution": "Some of these results are doubtful; see the notes after them.", "values": {"formation_energy_eV_per_atom": -2.296, "energy_above_hull_meV_per_atom": 22, "cohesive_energy_eV_per_atom": 5.89, "band_gap_eV": 0.0, "states_at_fermi_level_per_eV_per_atom": 0.19, "unenhanced_sommerfeld_coefficient_mJ_per_K2_per_mol_of_atoms": 0.45, "density_g_per_cm3": 8.32, "volume_Å3_per_atom": 12.57, "magnetic_order": "ferromagnetic", "kind_of_order_is_decided_in_this_method": true, "net_moment_μB_per_formula_unit": 2.0, "formation_energy_with_spin_orbit_eV_per_atom": -2.311, "band_gap_with_spin_orbit_eV": 0.12, "dimensions_of_bonding": 3, "is_polar": false, "nearest_neighbours_Å": {"Cu–O": 1.98, "Ir–O": 2.01, "La–O": 2.41}, "neighbours": {"La": "8 O at 2.41 to 2.71 Å [1 more O at 3.26 Å]", "Cu": "6 O (2 at 1.98, 2 at 2.16 and 2 at 2.18 Å) [CuO₆ octahedron, uneven bonds]", "Ir": "6 O (2 at 2.01, 2 at 2.02 and 2 at 2.03 Å) [IrO₆ octahedron]", "O1": "1 Ir at 2.03 Å, 1 Cu at 2.16 Å (Ir–O–Cu 150°) and 3 La (1 at 2.42, 1 at 2.64 and 1 at 2.69 Å)", "O2": "1 Ir at 2.01 Å, 1 Cu at 2.18 Å and 3 La (1 at 2.43, 1 at 2.63 and 1 at 2.71 Å)", "O3": "1 Cu at 1.98 Å, 1 Ir at 2.02 Å (Cu–O–Ir 150°) and 2 La at 2.41 and 2.49 Å"}, "shortest_distances_of_other_pairs_Å": {"La–Cu": 3.19, "La–Ir": 3.19, "Cu–Ir": 3.86, "La–La": 3.93}, "lowest_mixture_of_other_formulas": [{"formula": "La5Ir2O12", "space_group": "C2/m", "share_of_atoms": 0.7, "formation_energy_eV_per_atom": -2.809, "structure_is_from": "Alexandria"}, {"formula": "CuO", "space_group": "C2/c", "share_of_atoms": 0.2, "formation_energy_eV_per_atom": -0.771, "structure_is_from": "the Materials Project"}, {"formula": "La3Ir3O11", "space_group": "Pn-3", "share_of_atoms": 0.089, "formation_energy_eV_per_atom": -2.205, "structure_is_from": "the Materials Project"}, {"formula": "Ir", "share_of_atoms": 0.011}], "energy_above_that_mixture_meV_per_atom": 22}, "structure": {"cell": {"a": 5.583, "b": 5.837, "c": 9.518, "beta": 125.87}, "sites": [["La", "4e", 0.2357, 0.0643, 0.75], ["Cu", "2a", 0, 0, 0], ["Ir", "2d", 0.5, 0, 0.5], ["O", "4e", 0.1589, 0.1921, 0.4549], ["O", "4e", 0.2648, 0.7122, 0.451], ["O", "4e", 0.3385, 0.0204, 0.2471]], "relaxed_in": "r²SCAN", "before_relaxation": {"source": "a calculated one from the Materials Project", "space_group": "P2_1/c", "cell": {"a": 5.567, "b": 5.917, "c": 9.54, "beta": 125.33}, "sites": [["La", "4e", 0.2327, 0.0669, 0.7498], ["Cu", "2a", 0, 0, 0], ["Ir", "2d", 0.5, 0, 0.5], ["O", "4e", 0.1533, 0.1891, 0.4515], ["O", "4e", 0.2632, 0.713, 0.4446], ["O", "4e", 0.348, 0.0301, 0.249]]}}, "notes_on_the_results": {"notes": ["The states at the Fermi level are averaged over about 0.1 eV. Its bands overlap so little that this average may be what gives it most of them, so they and the Sommerfeld coefficient are only rough.", "Through its 8 O, La shares faces with 1 Cu and 1 Ir, edges with 4 La, 2 Cu and 2 Ir, and corners with 6 La, 1 Cu and 1 Ir. Through its 6 O, Cu shares faces with 2 La, edges with 4 La, and corners with 2 La and 6 Ir. Through its 6 O, Ir shares faces with 2 La, edges with 4 La, and corners with 2 La and 6 Cu.", "Another structure of this formula, one built by analogy with a form of La₂CuSnO₆, in space group P2_1/m, lies 6 meV per atom below the crystal. That structure has a formation energy of −2.302 eV per atom and 12.5 Å³ per atom, and is listed with 40 atoms in its primitive cell. On its own mesh of k-points, that structure's gap is 0.2 eV in r²SCAN (a full calculation may find another magnetic order, and a gap that differs by about 1 eV).", "It has no gap, as the valence and conduction bands overlap, by at least 0.06 eV.", "The run with the coupling has a gap of 0.12 eV, and the ground state has none without it, where one under 0.05 eV counts as none. With the coupling, single spins ended up to 31° from their starting order and axis, so its changes include that.", "With spin–orbit coupling, Ir's spin density can point many ways within each atom, and r²SCAN has no unique form for that. The run with it takes the locally collinear form, which follows the spin's direction at each point. The gap and Ir's spin can depend strongly on that choice, and on the code. The projected form, which is our DFT code's default and takes only the spin along one axis, tends to give narrower gaps, and the multicollinear form wider ones. None is known to be the most accurate. We haven't tested this form's energies or densities of states against another code."]}, "run_times": {"relaxation_and_ground_state": ["The learned potential PET-MAD, first guess at the structure, which DFT may not use (20 atoms): 15 s on 4 vCPUs (Intel Xeon).", "Our DFT code, r²SCAN single point, 3 runs (20 atoms, spin-polarised): from 24 s (36 k-points) to 91 s (350 k-points) on 4 vCPUs (Intel Xeon 6975P-C), summing to 2.5 min.", "Our DFT code, r²SCAN single point (80 atoms, 24 k-points, spin-polarised, light settings): 55 s on 16 vCPUs (AMD EPYC).", "Our DFT code, r²SCAN single point, 2 runs (spin-polarised): 4 s (20 atoms, 512 k-points) and 14 s (80 atoms, 128 k-points) on one H100 GPU.", "Our DFT code, r²SCAN relaxation (20 atoms, 150 k-points, spin-polarised, 5 steps): 5 s on one H100 GPU.", "Our DFT code, r²SCAN relaxation (80 atoms, 50 k-points, spin-polarised, 12 steps): 14 min on 16 vCPUs (Intel Xeon).", "Our DFT code, r²SCAN single point, 20 runs: from 20 s (20 atoms, 96 k-points, light settings) to 6.3 min (40 atoms, 54 k-points, spin-polarised, light settings) on 4 vCPUs, summing to 30 min.", "Our DFT code, r²SCAN single point, 3 runs (40 atoms, spin-polarised): from 7 s (192 k-points) to 9 s (256 k-points) on one H100 GPU, summing to 25 s.", "Our DFT code, r²SCAN single point, 2 runs (40 atoms, 60 k-points, spin-polarised, light settings): 3.1 to 4.2 min each on 4 vCPUs.", "Our DFT code, r²SCAN relaxation (40 atoms, 36 k-points, spin-polarised, 15 steps): 16 min on 16 vCPUs (Intel Xeon).", "Our DFT code, r²SCAN relaxation, 2 runs (40 atoms, spin-polarised): 53 s (36 k-points, 11 steps) and 7.2 min (90 k-points, 18 steps) on 16 vCPUs.", "Our DFT code, r²SCAN single point with band energies, 3 runs (20 atoms, 512 k-points, spin-polarised): from 38 s (bands at 44 k-points) to 60 s (bands at 226 k-points) on 16 vCPUs (AMD EPYC), summing to 2.3 min.", "Our DFT code, r²SCAN single point with band energies (20 atoms, 72 k-points, bands at 20 k-points, with the density of states on a finer mesh, spin-polarised): 65 s on 16 vCPUs (Intel Xeon).", "Our DFT code, r²SCAN+SOC single point with band energies (20 atoms, 72 k-points, bands at 20 k-points, with a search for the band edges over many further k-points, with the density of states on a finer mesh): 11 min on 16 vCPUs (Intel Xeon).", "Together these used 17 vCPU-hours and 47 s of an H100."]}}